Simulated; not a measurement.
{"formula": "YPd5Sb", "space_group": "P4/mmm", "property": "band gap", "method": {"name": "HSE06, without phonons or spin–orbit coupling, but for the values that name the coupling", "program": "dft", "known_error": "In our tests HSE06 closed several narrow gaps, of up to 0.3 eV, and an optical one of 0.75 eV. A zero can also be false where the real crystal has a lower symmetry."}, "values": {"band_gap_eV": 0.0, "band_gap_with_spin_orbit_eV": 0.0}, "structure": {"cell": {"a": 4.151, "c": 7.331}, "sites": [["Y", "1a", 0, 0, 0], ["Pd", "1c", 0.5, 0.5, 0], ["Pd", "4i", 0, 0.5, 0.2762], ["Sb", "1d", 0.5, 0.5, 0.5]], "relaxed_in": "r²SCAN", "starting_structure": "a calculated one from the Alexandria database"}, "ground_state": {"method": "r²SCAN", "program": "dft", "energy_above_hull_meV_per_atom": 6, "band_gap_eV": 0.0, "band_gap_with_spin_orbit_eV": 0.0, "magnetic_order": "none"}, "notes_on_the_results": {"notes": ["When HSE06 is made self-consistent with spin–orbit coupling, there is still no gap."]}, "run_times": {"this_property": ["HSE06 single point with band energies (7 atoms, 128 k-points, bands at 5 k-points): 21 s on 16 vCPUs (AMD EPYC).", "r²SCAN+SOC single point with band energies (7 atoms, 192 k-points, with a search for the band edges over many further k-points): 6 s on 16 vCPUs (AMD EPYC).", "HSE06+SOC single point with band energies (7 atoms, 128 k-points, bands at 1 k-point): 3.1 min on 16 vCPUs (Intel Xeon).", "Together these used 57 vCPU-minutes."]}}